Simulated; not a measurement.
{"formula": "BaSr2In2As4", "space_group": "C2/m", "property": "band gap", "method": {"name": "HSE06, without phonons or spin–orbit coupling, but for the values that name the coupling", "program": "dft", "known_error": "In our tests on 27 semiconductors to which it gave under 1 eV, HSE06 missed the measured gap by 0.2 eV on average."}, "notes": ["HSE06's band edges were sought on its k-mesh, at points where the ground state's bands lie at or near their edges, and where its own levels pointed to a narrower gap. So a place that symmetry doesn't fix is usually taken from those bands, and is only rough.", "Coordinates of k are in the reciprocal axes of the conventional cell."], "structure": {"cell": {"a": 16.638, "b": 4.332, "c": 7.685, "beta": 109.43}, "sites": [["Ba", "2a", 0, 0, 0], ["Sr", "4i", 0.1253, 0, 0.545], ["In", "4i", 0.3298, 0, 0.011], ["As", "4i", 0.219, 0, 0.2204], ["As", "4i", 0.4734, 0, 0.2974]], "relaxed_in": "r²SCAN+rVV10", "starting_structure": "a calculated one from the Alexandria database"}, "values": {"band_gap_eV": 0.42, "gap_type": "indirect", "valence_top_at": "near k = (1, 0.13, 0)", "conduction_bottom_at": "Γ", "least_direct_gap_eV": 0.56, "least_direct_gap_at": "zone-boundary point k = (1, 0, 0)", "band_gap_with_spin_orbit_eV": 0.42}, "ground_state": {"method": "r²SCAN+rVV10", "program": "dft", "energy_above_hull_meV_per_atom": 90, "band_gap_eV": 0.25, "magnetic_order": "none"}, "notes_on_the_results": {"notes": ["Spin–orbit coupling doesn't change the gap in r²SCAN on this structure, and so is taken not to change HSE06's."]}, "run_times": {"this_property": ["HSE06 single point with band energies, 2 runs (9 atoms, 80 k-points): 30 s (bands at 6 k-points) and 30 s (bands at 5 k-points) on 16 vCPUs (AMD EPYC).", "r²SCAN single point, 2 runs (9 atoms): 8 s (36 k-points) and 16 s (160 k-points) on 4 vCPUs (AMD EPYC).", "r²SCAN single point with band energies (9 atoms, 96 k-points, bands at 156 k-points): 14 s on 16 vCPUs (AMD EPYC).", "r²SCAN single point with band energies, 2 runs (9 atoms, 96 k-points): 17 s (bands at 31 k-points) and 18 s (bands at 41 k-points) on 4 vCPUs (AMD EPYC).", "r²SCAN+SOC single point with band energies (9 atoms, 60 k-points, with a search for the band edges over many further k-points): 14 s on 16 vCPUs (AMD EPYC).", "Together these used 27 vCPU-minutes.", "Of these, the runs added for a study of the band edges with spin–orbit coupling (methods run: r²SCAN, r²SCAN+SOC) used 11 vCPU-minutes.", "A calculation may also rest on runs that weren't added for it."]}}